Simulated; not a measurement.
{"formula": "BaPdIn4", "space_group": "Cmcm", "property": "orbital make-up of the electronic states", "method": {"name": "r²SCAN, with Löwdin's projections of the states", "program": "our DFT code", "known_error": "In our tests on 61 crystals, our DFT code and VASP agreed within 0.05 eV on a centre and 1 point on a share nine times in ten, but another choice of orbitals often changes a share by 10 to 60% of itself, and typically moves a centre by 0.1 eV, or by 0.3 for an early metal's d and 0.7 for a metal's p."}, "notes": ["Our DFT code projects the states on free atoms' orbitals, made orthogonal by Löwdin's method, and our own script averages over energy, so counts and shares are approximate.", "A shell's centre is the mean energy of the middle 80% of its filled states, over all its element's atoms, and its marks are the means around their 10% and 90% points. Its count includes its share of the bonds, so a formally empty shell has one too.", "Energies are from the Fermi level, and states are counted down to −12 eV, or −17 for Ba 5p, In 5s and In 5p. A shell may have gaps between its marks, so its centre is a mean and needn't be a level. Weight in a distant band can pull a mark far out, and the centre too.", "Densities of states are of both spins, and are converged to about 5%, except beside narrow peaks and in dips. Those at the Fermi level are averaged over about 0.1 eV, so beside a steep edge they take in its tail.", "The rest of the states lies in shells that aren't named, such as most elements' outer s, or in no orbital, as between the atoms. Most metals' empty p shells aren't projected on, so their neighbours' counts and shares take in part of that weight.", "The empty d shell of Ba is projected on for the shares, and not for the counts.", "The d shell of Ba is wide enough to take in part of the neighbours' states, so its weight at the Fermi level can be too high.", "These states are calculated without spin–orbit coupling, which would split Ba 5p and In 5p."], "structure": {"cell": {"a": 4.699, "b": 17.746, "c": 7.499}, "sites": [["Ba", "4c", 0, 0.3803, 0.25], ["Pd", "4c", 0, 0.7238, 0.25], ["In", "4a", 0, 0, 0], ["In", "4c", 0, 0.5736, 0.25], ["In", "8f", 0, 0.1882, 0.0524]], "relaxed_in": "r²SCAN", "starting_structure": "a calculated one from the Open Quantum Materials Database"}, "values": {"filled_shells": {"Ba 5p": {"electrons_per_atom": 5.9, "centre_eV": -13.54, "lower_mark_eV": -13.7, "upper_mark_eV": -12.6}, "Pd 4d": {"electrons_per_atom": 9.3, "centre_eV": -3.21, "lower_mark_eV": -4.4, "upper_mark_eV": -2.1}, "In 5s": {"electrons_per_atom": 1.3, "centre_eV": -5.16, "lower_mark_eV": -7.8, "upper_mark_eV": -1.6}, "In 5p": {"electrons_per_atom": 2.1, "centre_eV": -2.6, "lower_mark_eV": -7.3, "upper_mark_eV": -0.4}}, "states_at_the_fermi_level_per_eV_per_atom": 0.38, "mean_states_per_eV_per_atom_in_ranges_from_the_fermi_level": {"−1.5 to 0 eV": 0.52, "−0.3 to 0 eV": 0.41, "0 to 0.3 eV": 0.36, "0 to 1.5 eV": 0.37}, "shares_at_the_fermi_level_percent": {"In 5p": 58, "Ba 5d": 18, "In 5s": 12, "Pd 4d": 7, "the rest": 4}, "states_at_the_fermi_level_per_eV_per_atom_of_its_element": {"Ba 5d": 0.41, "Pd 4d": 0.17, "In 5s": 0.071, "In 5p": 0.33}}, "ground_state": {"method": "r²SCAN", "program": "our DFT code", "energy_above_hull_meV_per_atom": 28, "magnetic_order": "none"}, "notes_on_the_results": {"notes": ["Within 1.5 eV of the Fermi level the density of states, per eV and atom and averaged over about 0.1 eV, is highest (0.70) at −0.80 eV. Within 1.5 eV of the Fermi level it is lowest (0.33) at +0.45 eV."]}, "run_times": {"this_property": ["Our DFT code, r²SCAN single point with density of states, 2 runs (12 atoms, 320 k-points, 2,025-point k-mesh for the density of states): 53 to 59 s each on 16 vCPUs (AMD EPYC).", "Of these, the runs added for the analysis of the shells (methods run: r²SCAN) used 14 vCPU-minutes.", "Of these, the runs added for the analysis of the Fermi level (methods run: r²SCAN) used 16 vCPU-minutes.", "A calculation may also rest on runs that weren't added for it."]}}